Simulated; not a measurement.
{"formula": "Ca2TiSnSi2O10", "space_group": "P-1", "property": "point defect", "of": {"defect": "Pr on Ca's site"}, "method": {"name": "r²SCAN supercell at one k-point, searched from several starting structures in PBEsol, relaxed in VASP, given its energies by single points in our DFT code, corrected for its size, and set against HSE06's band edges, with the 4f electrons of Pr held in the core, as many as Pr³⁺ has", "program": "VASP 6.6.1 for the supercells' structures, with our DFT code for their energies, our DFT code for the band edges and the permittivity, and pydefect 0.10.1 for the correction", "known_error": "This sort of defect wasn't checked systematically, but donors' levels deeper than 0.1 eV were 0.4 eV from measured ones on average, and anion vacancies' 0.6 eV; any level at which the 4f shell of Pr gains or loses an electron is missing, and so is any charge that needs one; formation energies were 0.5 eV off for Schottky and Frenkel pairs, nearly all in halides, and a like calculation of neutral oxygen vacancies was 0.8 eV off. All those tests but the oxygen vacancies' had VASP's energies for the supercells, and not our DFT code's. The cells weren't relaxed again in our DFT code, which would usually change the energies only slightly. A capture's relaxation and emission peak are more sensitive to that."}, "notes": ["Charges from +1 to −1 were calculated, in a supercell of 80 atoms whose images lie 10.1 Å apart. There, at one mean-value k-point, away from Γ, VASP relaxed ten defect structures with PBEsol, and then, with r²SCAN, the best at each charge that the defect held. A relaxation stops, often at its first step in the second functional, once it is predicted to gain under 4 meV more in the first or 8 meV in the second, and that gain is counted. One that runs out of steps may have up to 50 meV left. The size correction (after Kumagai and Oba) uses a static permittivity of 11 to 21 by axis.", "Only the nearest neighbours are listed, so longer bonds may be left out. In such a compound of Ti, HSE06's gap may be too wide as well as too narrow, and the levels' depths err with it. The edges' error also passes into the formation energies of charged states, and of those with a shallow or localised carrier.", "The remaining notes are on the crystal's structure and ground state.", "In a wide-gap oxide of Ti, V, Nb, Ta, Mo or W, the gap in r²SCAN is typically 0 to 15% below the measured edge of absorption, by our tests."], "caution": "Some of these results are doubtful; see the notes after them.", "structure": {"cell": {"a": 5.462, "b": 5.534, "c": 7.132, "alpha": 104.47, "beta": 103.35, "gamma": 106.02}, "sites": [["Ca", "2i", 0.3334, 0.6666, 0.2245], ["Ti", "1a", 0, 0, 0], ["Sn", "1b", 0, 0, 0.5], ["Si", "2i", 0.3211, 0.6837, 0.7513], ["O", "2i", 0.0799, 0.9243, 0.2405], ["O", "2i", 0.1001, 0.6843, 0.8735], ["O", "2i", 0.2682, 0.3871, 0.5994], ["O", "2i", 0.3222, 0.8879, 0.6206], ["O", "2i", 0.386, 0.2418, 0.0783]], "relaxed_in": "r²SCAN", "starting_structure": "a calculated one from the Materials Project"}, "values": {"host_band_gap_eV": 5.05, "stable_charges": [1, 0], "further_charges_may_be_stable": true, "transition_levels": [{"charges": "+1/0", "above_valence_band_eV": 3.83, "below_conduction_band_eV": 1.22, "kind": "electron localised at the defect"}], "formation_energy_with_fermi_level_at_valence_band_top_eV": {"+1": -3.15, "0": 0.68}, "formation_energy_with_fermi_level_in_mid_gap_eV": -0.63, "growth_for_these_energies": {"favours_the_defect": "most", "chemical_potentials_from_elements_at_0_K_eV": {"Pr": -5.58, "Ca": -4.54}, "in_equilibrium_with": ["elemental Sn", "solid CaSnSiO₅ from the Materials Project", "solid SiO₂ from the Materials Project", "solid SnO₂ from the Materials Project", "solid CaPr₄Si₃O₁₃ (structure by analogy)"]}, "unpaired_electrons_outside_4f_shells": {"+1": 0, "0": 1}, "capture_of_a_carrier": {"charge_before": 0, "captures": "hole", "zero_phonon_line_eV": 3.83, "relaxation_energy_eV": 1.01, "mean_phonon_energy_meV": 80, "huang_rhys_factor": 12.6, "classical_barrier_to_nonradiative_capture_eV": 1.96, "emission_peak_if_radiative_eV": 2.82, "emission_width_at_300_K_eV": 0.7}}, "ground_state": {"method": "r²SCAN", "program": "our DFT code", "energy_above_hull_meV_per_atom": 1, "magnetic_order": "none"}, "notes_on_the_results": {"notes": ["Aligned by the mean electrostatic potential, HSE06's valence-band top lies 0.78 eV below r²SCAN's, and its conduction-band bottom 0.61 eV above r²SCAN's, whose gap is 3.66 eV with the supercell's settings. These values leave out spin–orbit coupling, which hardly changes the ground state's gap. Unless it is said below, a deep level stays put while those edges move, so its depth changes by that edge's shift.", "The formation energies and levels are from single points in our DFT code with r²SCAN, at the same k-point, on the structures that VASP relaxed: the perfect cell's and the defect's at a charge of +1, and also as the trapped electron distorts it. The elements' energies are our DFT code's too, as the chemical potentials are. The structures, the spins, the orbitals that decide which states count and the relaxation that follows a capture are VASP's. So are r²SCAN's own gap and band edges above, and the energy by which the perfect crystal traps a carrier, which therefore compares only roughly with the energies here. Our DFT code holds the 4f electrons of Pr in the core too, with an f projector that was set by agreement with VASP.", "At the level (+1/0) the electron is localised on a single Ti (one with 6 O neighbours). Its energy is taken from the orbital that it fills, in the distorted cell with that orbital empty, since r²SCAN would spread it out, and moves with the conduction-band bottom from r²SCAN to HSE06. It isn't known whether the defect can turn negative, since no starting structure put a second electron into the first one's distortion.", "At a charge of +1, it has 7 O at 2.31 to 2.77 Å, where Ca had 7 O at 2.25 to 2.81 Å. At a charge of 0 the defect has the localised electron. 89% of its orbital is on one Ti. The Ti's 6 bonds to O, of 1.85 to 2.09 Å, lengthen by between 0.02 and 0.14 Å.", "The competing phases have Pr only as trivalent, so a real phase with another valence could raise the defect's least cost. These energies put the crystal 1 meV per atom above its competing phases of other formulas, which is within the functional's error, so it is taken as level with them, which narrows the chemical potentials' range or fixes them.", "At a charge of 0 the defect can capture a hole from the valence-band top, which frees 3.83 eV. The atoms then move, by 2.7 amu^½ Å in mass-weighted distance, and give 1.01 eV to phonons, so the emission peaks at 2.82 eV. Of that relaxation, 0.40 eV is the correction for the cell's size, mostly for the ions' polarisation beyond it. The motion and its forces are only those within the cell. By the forces that set off that motion, the phonons' mean energy is 80 meV, and so the Huang–Rhys factor is 13. That makes the band 0.67 eV wide at half its height in the cold, and 0.70 eV at 300 K. The two states' parabolas cross 2.0 eV up, which is the classical barrier to capture without light. Any error in HSE06's gap passes into these energies. Stiff modes rule the phonons' mean energy, so the Huang–Rhys factor is a lower bound. This isn't the light of a transition within Pr's own d or f shells, which wasn't calculated. The hole is taken from its band's edge, though by this method it first traps itself in this crystal, by 1.06 eV, which would lower the zero-phonon line by as much. In our tests in GaN, this method's emission peaks were 0.15 to 0.9 eV too low.", "The 4f electrons of Pr are held in the core, so any band edge, level or trapping that they would bring is left out. At a charge of −1 the extra electrons spread widely from each of the search's usual starting structures that settled in PBEsol, whose conduction band lies too low. A DX centre isn't ruled out.", "By this method an electron also traps itself in the perfect crystal, by 0.92 eV, so no more than the rest of its depth binds it to the defect.", "O₂ is taken as no richer than at 1000 K and 1 bar, and all else is at 0 K. With the Fermi level less than 3.15 eV above the valence-band top its energy is below zero, so it would form until it had pushed the Fermi level back."]}, "run_times": {"this_property": ["Our DFT code, r²SCAN single point (16 atoms, 60 k-points): 14 s on 4 vCPUs (Intel Xeon).", "Our DFT code, HSE06 single point with band energies (16 atoms, 36 k-points, bands at 6 k-points): 74 s on 16 vCPUs (AMD EPYC).", "Our DFT code, r²SCAN single point with band energies (16 atoms, 120 k-points, bands at 4 k-points): 10 s on 16 vCPUs (AMD EPYC).", "Our DFT code, r²SCAN DFPT Γ-point phonons, permittivity and Born charges with their ground state (16 atoms, 60 k-points, further k-points of its own for the field's response): 32 s on 16 vCPUs (AMD EPYC).", "pydefect, finite-size charge corrections, 17 runs: 2 to 3 s each on 4 vCPUs (AMD EPYC), summing to 43 s.", "Our DFT code, r²SCAN single point, 2 runs (80 atoms, 1 k-point, charged cell): 17 to 18 s each on 16 vCPUs (Intel Xeon).", "Our DFT code, r²SCAN single point (80 atoms, 1 k-point): 36 s on 4 vCPUs (Intel Xeon).", "Our DFT code, r²SCAN single point with band energies (16 atoms, 120 k-points, bands at 15 k-points): 30 s on 4 vCPUs (Intel Xeon).", "Its runs, timed or not, include those on the perfect crystal, and any on an element, but not those behind its hull of competing phases."]}}